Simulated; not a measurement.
{"formula": "FeP4", "space_group": "P2_1/c", "property": "formation and cohesive energy", "units": {"formation energy": "eV per atom", "cohesive energy": "eV per atom"}, "notes": ["These energies are for 0 K, without zero-point motion, and without spin–orbit coupling unless their method names it.", "The starting structure is a calculated one from the Materials Project, with 30 atoms in the primitive cell.", "A method without structure_from relaxed the crystal itself. Its time sums all of its runs on this crystal, with any search of magnetic orders. A method with structure_from starts from that ground state, whose runs its time leaves out, and so does one with relaxed_again_from, which then relaxes the crystal by its own method. Runs on elements and free atoms, which many crystals share, are mostly left out too. Machines differ, so like runs' times can differ severalfold. K-points are counted before symmetry."], "calculated": {"the local density approximation": [{"method": "LDA", "program": "our DFT code", "notes": ["Its PAW files were made for PBE, and in tests two programs' LDA formation energies typically differed by 0.01 eV per atom, and by 0.02 in oxides."], "values": {"formation energy": -0.51}, "vCPU_hours": 0.59, "longest_run": "Our DFT code, LDA single point (30 atoms, 24 k-points, spin-polarised): 31 s on 4 vCPUs (AMD EPYC)", "notes_on_the_results": {"notes": ["Its formation energy is from hcp Fe (space group P6_3/mmc; LDA puts this form 160 meV per atom lower than bcc Fe) and black P (space group Cmce; measured enthalpies usually start from red P or else from white P, which lies higher)."]}}], "GGAs": [{"method": "AM05", "program": "VASP 6.6.1", "values": {"formation energy": -0.486}, "notes_on_the_results": {"notes": ["Its formation energy is from hcp Fe (space group P6_3/mmc, antiferromagnetic in AM05, unlike the real metal; AM05 puts this form 46 meV per atom lower than bcc Fe) and black P (space group Cmce; measured enthalpies usually start from red P or else from white P, which lies higher)."]}}, {"method": "BLYP", "program": "our DFT code", "values": {"formation energy": -0.257}, "vCPU_hours": 0.52, "longest_run": "Our DFT code, BLYP single point (30 atoms, 20 k-points, spin-polarised): 31 s on 4 vCPUs (AMD EPYC)"}, {"method": "PBE", "program": "VASP 6.6.1", "values": {"formation energy": -0.406}}, {"method": "PBE", "program": "our DFT code", "values": {"formation energy": -0.409}, "vCPU_hours": 0.57, "longest_run": "Our DFT code, PBE single point with band energies (30 atoms, 56 k-points, bands at 126 k-points): 48 s on 16 vCPUs (Intel Xeon)"}, {"method": "PBEsol", "program": "our DFT code", "values": {"formation energy": -0.49}, "vCPU_hours": 0.76, "longest_run": "Our DFT code, PBEsol single point with band energies (30 atoms, 56 k-points, bands at 21 k-points): 35 s on 16 vCPUs (Intel Xeon)", "notes_on_the_results": {"notes": ["Its formation energy is from hcp Fe (space group P6_3/mmc, antiferromagnetic in PBEsol, unlike the real metal; PBEsol puts this form 37 meV per atom lower than bcc Fe) and black P (space group Cmce; measured enthalpies usually start from red P or else from white P, which lies higher)."]}}, {"method": "PBEsol", "program": "VASP 6.6.1", "values": {"formation energy": -0.486}, "notes_on_the_results": {"notes": ["Its formation energy is from hcp Fe (space group P6_3/mmc, antiferromagnetic in PBEsol, unlike the real metal; PBEsol puts this form 36 meV per atom lower than bcc Fe) and black P (space group Cmce; measured enthalpies usually start from red P or else from white P, which lies higher)."]}}, {"method": "revPBE", "program": "our DFT code", "values": {"formation energy": -0.347}, "vCPU_hours": 0.74, "longest_run": "Our DFT code, revPBE relaxation (30 atoms, 56 k-points, 7 steps): 42 s on 16 vCPUs (Intel Xeon)"}, {"method": "RPBE", "program": "our DFT code", "values": {"formation energy": -0.325}, "vCPU_hours": 0.56, "longest_run": "Our DFT code, RPBE relaxation (30 atoms, 56 k-points, 7 steps): 46 s on 16 vCPUs (Intel Xeon)"}], "GGAs with dispersion forces": [{"method": "BEEF-vdW", "program": "VASP 6.6.1", "values": {"formation energy": -0.329}}, {"method": "optB88-vdW", "program": "VASP 6.6.1", "values": {"formation energy": -0.388}}, {"method": "PBE+D3", "program": "our DFT code", "values": {"formation energy": -0.492}, "vCPU_hours": 0.54, "longest_run": "Our DFT code, PBE+D3 single point with band energies (30 atoms, 56 k-points, bands at 125 k-points): 56 s on 16 vCPUs (Intel Xeon)"}, {"method": "rev-vdW-DF2", "program": "VASP 6.6.1", "values": {"formation energy": -0.428}}, {"method": "revPBE+D3", "program": "our DFT code", "values": {"formation energy": -0.521}, "vCPU_hours": 0.79, "longest_run": "Our DFT code, revPBE+D3 single point with band energies (30 atoms, 24 k-points, bands at 85 k-points): 54 s on 16 vCPUs (Intel Xeon)"}, {"method": "rVV10", "program": "VASP 6.6.1", "values": {"formation energy": -0.338}}, {"method": "vdW-DF-cx", "program": "VASP 6.6.1", "values": {"formation energy": -0.453}}, {"method": "vdW-DF2", "program": "VASP 6.6.1", "values": {"formation energy": -0.224}}, {"method": "vdW-DF3-opt2", "program": "VASP 6.6.1", "values": {"formation energy": -0.436}}], "meta-GGAs": [{"method": "LAK", "program": "VASP 6.6.1", "values": {"formation energy": -0.175}}, {"method": "MS2", "program": "VASP 6.6.1", "values": {"formation energy": -0.42}}, {"method": "OFR2", "program": "VASP 6.6.1", "notes": ["In our tests this functional took one or more elements, which it isn't run on, to energies that seem too low by over 0.1 eV per atom. A compound could do the same."], "values": {"formation energy": -0.408}}, {"method": "revTPSS", "program": "VASP 6.6.1", "notes": ["In our tests this functional took one or more elements, which it isn't run on, to energies that seem too low by over 0.1 eV per atom. A compound could do the same."], "values": {"formation energy": -0.384}}, {"method": "r²SCAN", "program": "our DFT code", "values": {"formation energy": -0.348, "cohesive energy": 3.99}, "vCPU_hours": 0.28, "longest_run": "Our DFT code, r²SCAN single point with band energies (30 atoms, 20 k-points, bands at 65 k-points): 13 s on 16 vCPUs (AMD EPYC)"}, {"method": "r²SCAN", "program": "VASP 6.6.1", "values": {"formation energy": -0.343, "cohesive energy": 3.99}}, {"method": "r²SCAN", "program": "ABINIT 10.8.3", "values": {"formation energy": -0.344}}, {"method": "r²SCAN+D3", "program": "our DFT code", "values": {"formation energy": -0.394}, "vCPU_hours": 0.46, "longest_run": "Our DFT code, r²SCAN+D3 single point (30 atoms, 96 k-points): 29 s on 16 vCPUs (AMD EPYC)"}, {"method": "r²SCAN+D4", "program": "our DFT code", "values": {"formation energy": -0.383}, "vCPU_hours": 0.58, "longest_run": "Our DFT code, r²SCAN+D4 single point with band energies (30 atoms, 20 k-points, bands at 85 k-points): 53 s on 16 vCPUs (AMD EPYC)"}, {"method": "r²SCAN+rVV10", "program": "our DFT code", "values": {"formation energy": -0.37, "cohesive energy": 4.19}, "vCPU_hours": 0.59, "longest_run": "Our DFT code, r²SCAN+rVV10 single point (30 atoms, 108 k-points): 29 s on 16 vCPUs (Intel Xeon)"}, {"method": "r²SCAN-L", "program": "VASP 6.6.1", "notes": ["In our tests this functional took one or more elements, which it isn't run on, to energies that seem too low by over 0.1 eV per atom. A compound could do the same."], "values": {"formation energy": -0.346}}], "hybrid functionals": [{"method": "B3LYP", "program": "our DFT code", "values": {"formation energy": -0.216}, "vCPU_hours": 3.3, "longest_run": "Our DFT code, B3LYP single point, with its SCF unconverged (30 atoms, 12 k-points, spin-polarised): 3.2 min on 16 vCPUs (AMD EPYC)"}, {"method": "HSE06", "program": "our DFT code", "values": {"formation energy": -0.293}, "vCPU_hours": 2.5, "longest_run": "Our DFT code, HSE06 single point, with its SCF unconverged (30 atoms, 12 k-points, spin-polarised): 3.7 min on 16 vCPUs (Intel Xeon)"}, {"method": "HSE06+D3", "program": "our DFT code", "values": {"formation energy": -0.394}, "vCPU_hours": 3.1, "longest_run": "Our DFT code, HSE06+D3 single point, with its SCF unconverged (30 atoms, 12 k-points, spin-polarised): 2.4 min on 16 vCPUs (AMD EPYC)"}, {"method": "HSEsol", "program": "our DFT code", "values": {"formation energy": -0.363}, "vCPU_hours": 9.6, "longest_run": "Our DFT code, HSEsol relaxation (30 atoms, 12 k-points, 7 steps): 10 min on 16 vCPUs (Intel Xeon)"}, {"method": "PBE0", "program": "our DFT code", "values": {"formation energy": -0.298}, "vCPU_hours": 4.3, "longest_run": "Our DFT code, PBE0 single point, with its SCF unconverged (30 atoms, 12 k-points, spin-polarised): 5.9 min on 16 vCPUs (Intel Xeon)"}, {"method": "r²SCAN0", "program": "our DFT code", "values": {"formation energy": -0.22}, "vCPU_hours": 4.8, "longest_run": "Our DFT code, r²SCAN0 single point (30 atoms, 12 k-points, spin-polarised): 10 min on 16 vCPUs (Intel Xeon)"}, {"method": "r²SCANh", "program": "our DFT code", "values": {"formation energy": -0.296}, "vCPU_hours": 4.3, "longest_run": "Our DFT code, r²SCANh single point (30 atoms, 12 k-points, spin-polarised): 11 min on 16 vCPUs (Intel Xeon)"}]}, "without_a_value": [{"methods": ["SCAN in VASP"], "why": "Our set-up doesn't run it."}, {"methods": ["optB86b-vdW in VASP"], "why": "It ran, and gave no value of this that we count. Its report says: Elemental Fe couldn't be calculated in optB86b-vdW, so there is no formation energy."}, {"methods": ["PBE+U in our DFT code"], "why": "It ran, and gave no value of this that we count."}], "notes_on_the_results": {"notes_on_several_methods": [{"methods": ["BLYP", "PBE", "revPBE", "RPBE", "BEEF-vdW", "optB88-vdW", "PBE+D3", "rev-vdW-DF2", "revPBE+D3", "rVV10", "vdW-DF-cx", "vdW-DF2", "vdW-DF3-opt2", "LAK", "MS2", "OFR2", "revTPSS", "r²SCAN", "r²SCAN+D3", "r²SCAN+D4", "r²SCAN+rVV10", "r²SCAN-L", "B3LYP", "HSE06", "HSE06+D3", "HSEsol", "PBE0", "r²SCAN0", "r²SCANh"], "note": "Its formation energy is from ferromagnetic bcc Fe (space group Im-3m) and black P (space group Cmce; measured enthalpies usually start from red P or else from white P, which lies higher)."}]}}